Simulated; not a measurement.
{"formula": "AgGaSiSe4", "space_group": "I-4", "property": "point defect", "of": {"defect": "Ga vacancy"}, "method": {"name": "HSE06 supercell at one k-point, with the atoms held where r²SCAN+rVV10 left them after a search in PBEsol, and corrected for its size", "program": "VASP 6.6.1, with our DFT code for the band gap and the permittivities, and pydefect 0.10.1 for the correction", "known_error": "This sort of defect wasn't checked systematically, but donors' levels deeper than 0.1 eV were 0.3 eV from measured ones on average, and anion vacancies' 0.5 eV; it binds localised holes less deeply than our study in r²SCAN, by up to 2 eV in the widest gaps."}, "notes": ["Charges from +3 to −3 were calculated, in a supercell of 56 atoms whose images lie 11.5 Å apart. There, at one mean-value k-point, away from Γ, VASP relaxed 35 defect structures with PBEsol, and then, with r²SCAN+rVV10, the best at each charge that the defect held. A relaxation stops, often at its first step in the second functional, once it is predicted to gain under 4 meV more in the first or 8 meV in the second, and that gain is counted. One that runs out of steps may have up to 50 meV left. The size correction (after Kumagai and Oba) uses a static permittivity of 9.3 to 10.0 by axis.", "The remaining notes are on the crystal's structure and ground state.", "r²SCAN+rVV10 puts Cu's and Ag's filled d levels too high, so such a compound's gap is typically 0.6 to 1.1 eV too narrow, and can close."], "caution": "Some of these results are doubtful; see the notes after them.", "structure": {"cell": {"a": 5.749, "c": 10.253}, "sites": [["Ag", "2a", 0, 0, 0], ["Ga", "2c", 0, 0.5, 0.25], ["Si", "2b", 0, 0, 0.5], ["Se", "8g", 0.2146, 0.2336, 0.6346]], "relaxed_in": "r²SCAN+rVV10", "starting_structure": "a guess, made by putting other elements into a structure that a learned potential had relaxed, and scaling its cell"}, "values": {"stable_charges": null, "transition_levels": null}, "ground_state": {"method": "r²SCAN+rVV10", "program": "our DFT code", "energy_above_hull_meV_per_atom": 0, "magnetic_order": "none"}, "notes_on_the_results": {"notes": ["VASP then ran HSE06 on eight of the defect's structures and on the perfect cell, with the atoms held. Those are the states that were stable in r²SCAN or might become so, and the hybrid hasn't tested any other charge. The valence-band top is the perfect cell's highest level, moved by r²SCAN's step from its k-point to the true top, and the gap of 2.6 eV is HSE06's by our DFT code.", "Its levels in HSE06 aren't settled, since not every run finished soundly.", "Counting from the valence-band top, the study from r²SCAN+rVV10's energies, in the same gap, has (+2/+1) at 0.26 eV; (+1/−1) at 0.40 eV; (−1/−2) unsettled at 1.32 eV; (−2/−3) at 1.58 eV. That study's energy at a charge of −2 isn't plain r²SCAN's, whose self-interaction tends to spread a carrier. The trapped hole's energy is taken from its orbital, as calculated in the same structure without that carrier.", "These further numbers aren't settled. By HSE06's own states, at +3, +2, +1, −1, −2 and −3, (+2/+1) lies 0.24 eV above the valence-band top, (+1/−1) lies 0.44 eV above the valence-band top, (−1/−2) lies 1.09 eV below the conduction-band bottom and (−2/−3) lies 1.05 eV below the conduction-band bottom."]}, "run_times": {"this_property": ["Our DFT code, r²SCAN single point, 2 runs (7 atoms): 9 s (4×4×4 k-mesh) and 13 s (245 k-points) on 4 vCPUs (AMD EPYC).", "Our DFT code, r²SCAN single point with band energies, 2 runs (7 atoms, 4×4×4 k-mesh): 8 s (bands at 13 k-points) and 14 s (bands at 63 k-points) on 4 vCPUs (AMD EPYC).", "Our DFT code, HSE06 single point with band energies (7 atoms, 4×4×4 k-mesh, bands at 3 k-points): 2.2 min on 16 vCPUs (Intel Xeon).", "Our DFT code, r²SCAN single point with band energies (7 atoms, 5×5×5 k-mesh, bands at 4 k-points): 14 s on 4 vCPUs (Intel Xeon).", "Our DFT code, r²SCAN DFPT Γ-point phonons, permittivity and Born charges with their ground state (7 atoms, 5×5×5 k-mesh, further k-points of its own for the field's response): 51 s on 16 vCPUs (Intel Xeon).", "pydefect, finite-size charge corrections, 54 runs: 1 to 4 s each on 4 vCPUs, summing to 2.1 min.", "Its runs, timed or not, include those on the perfect crystal, and the semilocal search for the defect's structures."]}}